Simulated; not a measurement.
{"material": "OsO₂ on 4H-SiC(0001)", "family": "contacts to silicon carbide", "design": {"semiconductor": "4H-SiC", "face": "(0001)", "contact": "OsO2"}, "name": "OsO₂ on 4H-SiC(0001)", "semiconductor": "4H-SiC", "semiconductor_face": "(0001)", "contact": "OsO2", "contact_structure": "relaxed from COD 9007542", "contact_space_group": "P4_2/mnm", "spin": "none, so any magnetic order is left out", "terminating_element": null, "segregated_element": null, "method": "Periodic cells of alternating semiconductor and contact, each with two interfaces and its own orientation of the contact, which takes the strain. The learned potential PET-MAD chose each cell's endings and arrangement. Our DFT code then relaxed all but the semiconductor's middle in r²SCAN (PAW, 480 eV). A barrier joins r²SCAN's Fermi level to the bulk's HSE06 band edges through the electrostatic potential in that middle, with spin–orbit coupling in the valence edge. It is the named face's, and the interface energy is the mean of that face's and the opposite one's. The interface energy is against the bulk semiconductor and the strained contact, whose strain energy is the learned potential's, at the chemical potentials given, and against the pure element for any added atoms. A relaxation has settled once its forces are under 0.12 eV/Å and the next step promises under 0.03 eV, or once they are under 0.35 eV/Å and two steps have gained under 0.03 eV.", "check_against_measurements": {"summary": "This method failed its comparison with measurements on such contacts. Against 8 published barriers of cleanly laid or reacted contacts on bare 6H-SiC, it was 0.39 eV off (root mean square), and 0.18 eV too high on average. Seven more, on oxygen-covered 3C-SiC, were 0.71 eV too low. Over all 15, the difference between two contacts was 0.51 eV off, which is worse than the 0.41 eV of predicting none, and had the right sign in only 12 of 23 pairs that differ by 0.2 eV or more. Most compounds, and interface energies, are unchecked. The calculated gaps are 0.11 to 0.14 eV under the measured ones in Hara's thesis (Kyoto University). So these values are this method's, and aren't known to be a real contact's.", "properties": {}}, "notes": ["a negative interface energy may mean that the two crystals gain by reacting, or may come from a free chemical potential's being put in the middle of its range. The barrier is that of the arrangements found, and another search could give a different one", "on this polar face the barrier is rough, as the potential's slope in the semiconductor's middle is followed in a straight line to the face", "every interface is clean and at 0 K; the search lets the outer 3 to 4 Å of each crystal mix, which for a reactive metal can take up most or all of the contact, as that may be only 11 Å thick", "the search is short and can miss the lowest arrangement, and the barriers have no image lowering or band bending", "the k-mesh is shifted to leave out the zone's centre, so states at a band's very edge aren't sampled; a negative barrier means that the Fermi level lies in the band, and its size is rough", "VASP supplied the band edges' small steps from the k-mesh to the true extrema, and the spin–orbit shift", "the search could add or remove outer atoms, so the element that meets the contact needn't be the one that usually ends this face"], "electron_barrier_eV": 1.4, "hole_barrier_eV": 1.74, "hse06_band_gap_eV": 3.14, "interface_energy_J_per_m2": -2.98, "values_are": "means over the cells", "cells_without_a_result": 0, "barrier_standard_error_eV": 0.27, "barrier_standard_error_is": "from the 0.27 eV by which such a contact's cells usually scatter", "chemical_potentials_against_the_elements_eV": {"Si": -0.36, "C": -0.36, "Os": -1.57, "O": -0.79}, "cells": [{"contact_face": "(101)", "contact_strains_percent": [3.3, -3.0], "area_angstrom2": 49.2, "formula": "C54O41Os16Si61", "electron_barrier_eV": 1.4, "hole_barrier_eV": 1.74, "interface_energy_J_per_m2": -2.98, "rough_electron_barrier_at_the_opposite_face_eV": 2.09, "k_mesh": [6, 4, 1], "largest_force_eV_per_angstrom": 0.077, "relaxation_settled": true, "thickest_mixed_layer_angstrom": 0.8, "contact_atoms": 57, "contact_atoms_over_3.6_angstrom_from_the_semiconductors": 28, "structure_from_the_learned_potential": {"lattice_angstrom": [[0.0, 5.327, 0.0], [-9.227, 0.0, 0.0], [0.118, 0.591, 37.278]], "species": ["O", "O", "O", "O", "Os", "Os", "Os", "Os", "O", "O", "O", "O", "O", "O", "O", "O", "Si", "O", "Si", "Si", "Si", "Si", "C", "C", "C", "C", "C", "C", "Si", "Si", "Si", "Si", "Si", "Si", "C", "C", "C", "C", "C", "C", "Si", "Si", "Si", "Si", "Si", "Si", "C", "C", "C", "C", "C", "C", "Si", "Si", "Si", "Si", "Si", "Si", "C", "C", "C", "C", "C", "C", "Si", "Si", "Si", "Si", "Si", "Si", "C", "C", "C", "C", "C", "C", "Si", "Si", "Si", "Si", "Si", "Si", "C", "C", "C", "C", "C", "C", "Si", "Si", "Si", "Si", "Si", "Si", "C", "C", "C", "C", "C", "C", "Si", "Si", "Si", "Si", "Si", "Si", "C", "C", "C", "C", "C", "C", "Si", "Si", "Si", "Si", "Si", "Si", "C", "C", "C", "C", "C", "C", "Si", "Si", "Si", "Si", "Si", "Si", "O", "O", "O", "O", "O", "O", "Si", "Si", "O", "O", "Os", "Os", "Os", "Os", "O", "O", "O", "O", "O", "O", "O", "O", "Os", "Os", "Os", "Os", "O", "O", "O", "O", "O", "O", "O", "O", "Os", "Os", "Os", "Os", "O", "O", "O", "O"], "cartesian_positions_angstrom": [[-1.415, 4.794, -15.753], [-2.003, 2.118, -15.706], [-5.914, 4.791, -15.69], [-6.544, 2.132, -15.686], [-7.477, 3.788, -15.007], [-0.502, 1.104, -14.992], [-5.065, 1.068, -14.914], [-2.792, 3.753, -14.895], [-8.401, 5.286, -14.5], [-8.898, 2.699, -14.357], [-3.516, 0.074, -14.069], [-4.28, 2.754, -13.878], [-1.413, 1.338, -12.972], [-2.002, 4.047, -12.91], [-5.518, 0.938, -12.872], [-7.019, 3.937, -12.788], [-2.735, 0.348, -12.501], [-7.834, 1.247, -12.495], [-4.316, 2.042, -12.348], [-1.104, 2.838, -12.177], [-6.75, 0.133, -12.122], [-8.086, 2.788, -12.05], [-4.626, 2.632, -10.546], [-3.022, 5.322, -10.522], [-6.217, 0.006, -10.376], [-1.534, 2.663, -10.378], [-7.707, 2.709, -10.258], [-9.219, 5.316, -10.244], [-4.602, 4.435, -9.929], [-3.059, 1.758, -9.818], [-1.498, 4.461, -9.781], [-6.169, 1.799, -9.765], [-0.01, 1.714, -9.706], [-7.758, 4.468, -9.652], [-4.609, 4.426, -7.975], [-3.082, 1.764, -7.92], [-6.14, 1.78, -7.882], [-1.557, 4.432, -7.865], [-0.007, 1.787, -7.82], [-7.68, 4.447, -7.789], [-4.608, 0.869, -7.283], [-3.084, 3.543, -7.278], [-6.135, 3.555, -7.248], [-1.543, 0.879, -7.242], [-7.69, 0.9, -7.214], [-0.012, 3.56, -7.214], [-9.233, 3.557, -5.327], [-1.546, 0.888, -5.347], [-6.138, 3.549, -5.351], [-7.684, 0.897, -5.33], [-3.083, 3.545, -5.369], [-4.61, 0.875, -5.374], [-7.685, 4.44, -4.726], [-9.231, 1.778, -4.722], [-4.609, 4.435, -4.727], [-6.142, 1.774, -4.727], [-1.546, 4.439, -4.726], [-3.08, 1.773, -4.732], [-7.69, 4.44, -2.836], [-9.227, 1.776, -2.836], [-4.614, 4.44, -2.836], [-6.152, 1.776, -2.836], [-1.538, 4.44, -2.836], [-3.076, 1.776, -2.836], [-6.152, 5.327, -2.205], [-7.69, 2.664, -2.205], [-3.076, 5.327, -2.205], [-4.614, 2.664, -2.205], [0.0, 0.0, -2.205], [-1.538, 2.664, -2.205], [-6.152, 5.327, -0.312], [-7.69, 2.664, -0.312], [-3.076, 5.327, -0.312], [-4.614, 2.664, -0.312], [0.0, 0.0, -0.312], [-1.538, 2.664, -0.312], [-7.69, 4.44, 0.312], [-9.227, 1.776, 0.312], [-4.614, 4.44, 0.312], [-6.152, 1.776, 0.312], [-1.538, 4.44, 0.312], [-3.076, 1.776, 0.312], [-7.69, 4.44, 2.199], [-9.227, 1.776, 2.199], [-4.614, 4.44, 2.199], [-6.152, 1.776, 2.199], [-1.538, 4.44, 2.199], [-3.076, 1.776, 2.199], [-9.227, 3.552, 2.83], [-1.538, 0.888, 2.83], [-6.152, 3.552, 2.83], [-7.69, 0.888, 2.83], [-3.076, 3.552, 2.83], [-4.614, 0.888, 2.83], [-9.228, 3.55, 4.729], [-1.536, 0.889, 4.728], [-6.152, 3.553, 4.728], [-7.688, 0.886, 4.729], [-3.073, 3.554, 4.726], [-4.616, 0.89, 4.726], [-7.693, 4.437, 5.35], [-9.222, 1.773, 5.35], [-4.611, 4.44, 5.342], [-6.153, 1.78, 5.351], [-1.535, 4.444, 5.351], [-3.077, 1.776, 5.342], [-4.609, 4.438, 7.231], [-3.079, 1.775, 7.231], [-7.699, 4.435, 7.246], [-9.216, 1.772, 7.246], [-6.156, 1.784, 7.248], [-1.532, 4.448, 7.248], [-6.154, 5.321, 7.844], [-1.534, 2.658, 7.844], [-4.61, 2.668, 7.868], [-3.079, 5.332, 7.868], [-9.221, 5.333, 7.897], [-7.695, 2.669, 7.898], [-6.152, 5.317, 9.703], [-1.535, 2.653, 9.702], [-4.606, 2.671, 9.779], [-3.082, 0.007, 9.78], [-9.221, 0.01, 9.834], [-7.694, 2.673, 9.836], [-1.549, 4.415, 10.337], [-6.138, 1.751, 10.338], [-4.627, 4.451, 10.374], [-3.06, 1.789, 10.374], [-7.662, 4.464, 10.431], [-0.025, 1.799, 10.432], [-1.602, 4.191, 11.958], [-6.081, 1.526, 11.96], [-2.915, 1.901, 12.024], [-4.774, 4.561, 12.023], [-7.445, 4.629, 12.089], [-0.245, 1.959, 12.09], [-1.657, 2.725, 12.714], [-6.03, 0.06, 12.714], [-1.437, 0.18, 14.206], [-6.256, 2.844, 14.211], [-0.594, 1.784, 14.609], [-7.096, 4.449, 14.615], [-5.174, 1.453, 14.688], [-2.522, 4.117, 14.687], [-8.156, 0.622, 15.358], [-8.757, 3.281, 15.357], [-3.718, 0.407, 15.408], [-3.978, 3.072, 15.413], [-6.426, 4.434, 16.447], [-1.832, 4.361, 16.505], [-5.85, 1.697, 16.511], [-1.26, 1.769, 16.441], [-7.334, 0.704, 17.203], [-2.728, 0.672, 17.167], [-0.35, 3.364, 17.201], [-4.963, 3.336, 17.175], [-8.135, 2.329, 17.982], [-3.543, 2.285, 17.975], [-8.773, 4.99, 17.974], [-4.14, 4.945, 17.986], [-6.464, 0.865, 19.008], [-1.868, 0.888, 18.964], [-5.813, 3.536, 18.986], [-1.223, 3.536, 18.999], [-7.278, 2.516, 19.775], [-2.705, 2.509, 19.769], [-0.414, 5.189, 19.754], [-4.984, 5.163, 19.784], [-8.105, 4.178, 20.482], [-3.545, 4.128, 20.605], [-8.826, 1.53, 20.489], [-4.161, 1.488, 20.558]]}, "structure_relaxed_in_r2scan": {"lattice_angstrom": [[0.0, 5.327, 0.0], [-9.227, 0.0, 0.0], [0.112, 0.586, 37.284]], "species": ["O", "O", "O", "O", "Os", "Os", "Os", "Os", "O", "O", "O", "O", "O", "O", "O", "O", "Si", "O", "Si", "Si", "Si", "Si", "C", "C", "C", "C", "C", "C", "Si", "Si", "Si", "Si", "Si", "Si", "C", "C", "C", "C", "C", "C", "Si", "Si", "Si", "Si", "Si", "Si", "C", "C", "C", "C", "C", "C", "Si", "Si", "Si", "Si", "Si", "Si", "C", "C", "C", "C", "C", "C", "Si", "Si", "Si", "Si", "Si", "Si", "C", "C", "C", "C", "C", "C", "Si", "Si", "Si", "Si", "Si", "Si", "C", "C", "C", "C", "C", "C", "Si", "Si", "Si", "Si", "Si", "Si", "C", "C", "C", "C", "C", "C", "Si", "Si", "Si", "Si", "Si", "Si", "C", "C", "C", "C", "C", "C", "Si", "Si", "Si", "Si", "Si", "Si", "C", "C", "C", "C", "C", "C", "Si", "Si", "Si", "Si", "Si", "Si", "O", "O", "O", "O", "O", "O", "Si", "Si", "O", "O", "Os", "Os", "Os", "Os", "O", "O", "O", "O", "O", "O", "O", "O", "Os", "Os", "Os", "Os", "O", "O", "O", "O", "O", "O", "O", "O", "Os", "Os", "Os", "Os", "O", "O", "O", "O"], "cartesian_positions_angstrom": [[-1.414, 4.805, -15.75], [-1.991, 2.13, -15.713], [-5.904, 4.819, -15.694], [-6.528, 2.146, -15.668], [-7.466, 3.807, -15.0], [-0.5, 1.136, -14.966], [-5.063, 1.085, -14.896], [-2.782, 3.774, -14.888], [-8.421, 5.297, -14.524], [-8.873, 2.715, -14.319], [-3.552, 0.064, -14.049], [-4.237, 2.748, -13.893], [-1.412, 1.341, -12.982], [-2.001, 4.048, -12.918], [-5.519, 0.98, -12.866], [-7.012, 3.953, -12.789], [-2.724, 0.332, -12.472], [-7.839, 1.236, -12.495], [-4.298, 2.059, -12.325], [-1.113, 2.831, -12.16], [-6.73, 0.145, -12.1], [-8.08, 2.79, -12.058], [-4.628, 2.641, -10.54], [-3.021, 5.314, -10.53], [-6.214, 0.005, -10.368], [-1.535, 2.662, -10.372], [-7.703, 2.713, -10.265], [-9.219, 5.317, -10.262], [-4.6, 4.439, -9.916], [-3.062, 1.758, -9.819], [-1.5, 4.454, -9.769], [-6.172, 1.802, -9.766], [-0.005, 1.724, -9.705], [-7.753, 4.464, -9.651], [-4.608, 4.429, -7.969], [-3.081, 1.764, -7.919], [-6.139, 1.778, -7.882], [-1.556, 4.432, -7.862], [-0.008, 1.787, -7.823], [-7.681, 4.446, -7.792], [-4.608, 0.87, -7.281], [-3.086, 3.544, -7.275], [-6.135, 3.554, -7.251], [-1.545, 0.88, -7.243], [-7.689, 0.899, -7.218], [-0.011, 3.56, -7.215], [-9.232, 3.558, -5.327], [-1.545, 0.887, -5.346], [-6.139, 3.55, -5.35], [-7.685, 0.898, -5.331], [-3.085, 3.542, -5.365], [-4.611, 0.875, -5.371], [-7.685, 4.442, -4.727], [-9.232, 1.78, -4.722], [-4.61, 4.435, -4.729], [-6.143, 1.775, -4.729], [-1.547, 4.438, -4.728], [-3.081, 1.772, -4.732], [-7.69, 4.44, -2.836], [-9.227, 1.776, -2.836], [-4.614, 4.44, -2.836], [-6.152, 1.776, -2.836], [-1.538, 4.44, -2.836], [-3.076, 1.776, -2.836], [-6.152, 5.327, -2.205], [-7.69, 2.664, -2.205], [-3.076, 5.327, -2.205], [-4.614, 2.664, -2.205], [0.0, 0.0, -2.205], [-1.538, 2.664, -2.205], [-6.152, 5.327, -0.312], [-7.69, 2.664, -0.312], [-3.076, 5.327, -0.312], [-4.614, 2.664, -0.312], [0.0, 0.0, -0.312], [-1.538, 2.664, -0.312], [-7.69, 4.44, 0.312], [-9.227, 1.776, 0.312], [-4.614, 4.44, 0.312], [-6.152, 1.776, 0.312], [-1.538, 4.44, 0.312], [-3.076, 1.776, 0.312], [-7.69, 4.44, 2.199], [-9.227, 1.776, 2.199], [-4.614, 4.44, 2.199], [-6.152, 1.776, 2.199], [-1.538, 4.44, 2.199], [-3.076, 1.776, 2.199], [-9.227, 3.552, 2.83], [-1.538, 0.888, 2.83], [-6.152, 3.552, 2.83], [-7.69, 0.888, 2.83], [-3.076, 3.552, 2.83], [-4.614, 0.888, 2.83], [-9.229, 3.551, 4.728], [-1.536, 0.892, 4.728], [-6.153, 3.556, 4.728], [-7.687, 0.888, 4.728], [-3.072, 3.554, 4.726], [-4.617, 0.891, 4.726], [-7.695, 4.439, 5.35], [-9.221, 1.775, 5.35], [-4.61, 4.441, 5.343], [-6.154, 1.783, 5.351], [-1.535, 4.447, 5.351], [-3.078, 1.778, 5.343], [-4.609, 4.443, 7.23], [-3.079, 1.779, 7.23], [-7.697, 4.44, 7.244], [-9.218, 1.776, 7.244], [-6.154, 1.786, 7.247], [-1.534, 4.45, 7.247], [-6.153, 5.326, 7.843], [-1.535, 2.662, 7.844], [-4.609, 2.672, 7.87], [-3.079, 5.336, 7.87], [-9.222, 5.336, 7.894], [-7.694, 2.673, 7.894], [-6.153, 5.323, 9.701], [-1.535, 2.66, 9.701], [-4.606, 2.676, 9.782], [-3.081, 0.012, 9.783], [-9.222, 0.013, 9.83], [-7.693, 2.676, 9.831], [-1.549, 4.421, 10.338], [-6.138, 1.757, 10.338], [-4.627, 4.457, 10.373], [-3.06, 1.793, 10.373], [-7.663, 4.466, 10.422], [-0.024, 1.802, 10.422], [-1.595, 4.201, 11.959], [-6.089, 1.536, 11.96], [-2.91, 1.902, 12.022], [-4.777, 4.564, 12.023], [-7.439, 4.63, 12.076], [-0.249, 1.966, 12.076], [-1.646, 2.728, 12.714], [-6.04, 0.064, 12.715], [-1.449, 0.19, 14.196], [-6.243, 2.855, 14.196], [-0.573, 1.763, 14.63], [-7.118, 4.429, 14.632], [-5.146, 1.469, 14.665], [-2.55, 4.133, 14.665], [-8.223, 0.587, 15.35], [-8.694, 3.248, 15.348], [-3.7, 0.402, 15.4], [-3.995, 3.067, 15.403], [-6.416, 4.398, 16.46], [-1.844, 4.32, 16.485], [-5.845, 1.658, 16.492], [-1.276, 1.734, 16.456], [-7.343, 0.667, 17.198], [-2.725, 0.646, 17.178], [-0.343, 3.327, 17.196], [-4.969, 3.308, 17.185], [-8.132, 2.301, 17.986], [-3.552, 2.265, 17.98], [-8.786, 4.966, 17.976], [-4.138, 4.924, 17.988], [-6.465, 0.854, 19.013], [-1.868, 0.873, 18.976], [-5.82, 3.523, 18.996], [-1.229, 3.528, 19.0], [-7.283, 2.51, 19.784], [-2.71, 2.505, 19.778], [-0.417, 5.183, 19.762], [-4.982, 5.161, 19.791], [-8.104, 4.183, 20.489], [-3.541, 4.133, 20.61], [-8.833, 1.542, 20.504], [-4.167, 1.494, 20.574]]}}], "notes_on_the_results": {"notes": ["the chemical potentials given are in the middle of the range that the two crystals allow; the search could add or remove atoms at those, as if from a reservoir, and the interface energy includes what that gained; had the two crystals been their only source, with pure elements left over, the same cells would give about −1.4 J/m², or less if those elements reacted in turn"]}, "run_times": ["structure search with the learned potential PET-MAD, 3 runs (172 to 216 atoms): 727 to 1,235 s each on 16 vCPUs (AMD EPYC).", "r²SCAN relaxation in our DFT code (172 atoms): 209 s on 16 vCPUs (AMD EPYC).", "r²SCAN single point in our DFT code (172 atoms): 752 s on 16 vCPUs (AMD EPYC)."]}